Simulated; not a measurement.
{"series": "Ions by the loss of CO from MCp(CO)(PF3), in the gas", "what_changes": "the central atom, M", "about": "These values are gathered from the members' own records, and the series may have further members that aren't given here. A pair of members is compared in the methods that have both. The methods disagree on it if two put it in opposite orders, each by more than any stated margin, and it's otherwise too close to tell if one is within that margin. Signs are counted likewise. A percentage is null where the mean size is within the margin. Agreement between methods doesn't show that they're right.", "quantities": [{"quantity": "the threshold at 0 K of dissociative ionisation, in eV", "methods_and_checks": ["A threshold is the least energy that an electron has to bring for the parts at rest, with no barrier or resonance calculated, and a negative one means that the step gives out energy. Single points in PySCF, in a triple-zeta basis with diffuse functions (quadruple zeta for CCSD(T)), on ωB97X-D3(BJ) structures, with a shared spin–orbit shift and, unless the value is vertical, zero-point energy. A member may never have been made. Each ion has the lowest form that any start reached. Other isomers weren't searched for, and may lie lower. The check that follows covers only the members that are marked as within it. On 16 measured thresholds of dissociative ionisation (of halomethanes, three hydrides and three carbonyls), ωB97M-V is off by a mean of 0.25 eV (2.1%), which passes the limit of 3% that was set beforehand, as do its trends."], "members": [{"member": "e⁻ + MnCp(CO)(PF3) → MnCp(PF3)⁺ + CO + 2 e⁻", "note": "The methods disagree on the spin of MnCp(CO)(PF3): the singlet is lower in B2GP-PLYP-D3(BJ), by up to 0.20 eV. The relaxed MnCp(CO)(PF3) is taken as the triplet in every method. In the reference determinant of B2GP-PLYP-D3(BJ), MnCp(CO)(PF3) is a mixture of spins (⟨S²⟩ is 2.24, against 2.00 for a pure triplet), which makes B2GP-PLYP-D3(BJ) less sure.", "ωB97M-V": 7.1, "PBE0-D3(BJ)": 7.2, "r²SCAN-D4": 7.99, "B2GP-PLYP-D3(BJ)": 7.53}, {"member": "e⁻ + RhCp(CO)(PF3) → RhCp(PF3)⁺ + CO + 2 e⁻", "ωB97M-V": 9.0, "PBE0-D3(BJ)": 9.27, "r²SCAN-D4": 9.45, "B2GP-PLYP-D3(BJ)": 9.53}, {"member": "e⁻ + IrCp(CO)(PF3) → IrCp(PF3)⁺ + CO + 2 e⁻", "note": "ωB97M-V lies 0.30 eV outside the other functionals' range for this value, so the main value is unsure. In smaller compounds of transition metals where it did so, CCSD(T) usually lay towards the others.", "ωB97M-V": 9.79, "PBE0-D3(BJ)": 10.09, "r²SCAN-D4": 10.22, "B2GP-PLYP-D3(BJ)": 10.21}], "agreement": {"margin": 0.05, "all methods": {"on_each_member's_sign": {"agree": 3, "disagree": 0}, "on_each_pair's_order": {"agree": 3, "disagree": 0}}, "PBE0-D3(BJ) against ωB97M-V": {"on_each_member's_sign": {"agree": 3, "disagree": 0}, "on_each_pair's_order": {"agree": 3, "disagree": 0}, "mean_difference": 0.223, "mean_absolute_difference_as_percent_of_the_mean_size": 2.6, "mean_absolute_difference_in_changes_between_members_as_percent_of_their_mean_size": 7.4}, "r²SCAN-D4 against ωB97M-V": {"on_each_member's_sign": {"agree": 3, "disagree": 0}, "on_each_pair's_order": {"agree": 3, "disagree": 0}, "mean_difference": 0.59, "mean_absolute_difference_as_percent_of_the_mean_size": 6.8, "mean_absolute_difference_in_changes_between_members_as_percent_of_their_mean_size": 17.1}, "B2GP-PLYP-D3(BJ) against ωB97M-V": {"on_each_member's_sign": {"agree": 3, "disagree": 0}, "on_each_pair's_order": {"agree": 3, "disagree": 0}, "mean_difference": 0.46, "mean_absolute_difference_as_percent_of_the_mean_size": 5.3, "mean_absolute_difference_in_changes_between_members_as_percent_of_their_mean_size": 4.1}}}, {"quantity": "the threshold at 0 K of dissociative attachment, with the electron on what remains, in eV", "methods_and_checks": ["A threshold is the least energy that an electron has to bring for the parts at rest, with no barrier or resonance calculated, and a negative one means that the step gives out energy. Single points in PySCF, in a triple-zeta basis with diffuse functions (quadruple zeta for CCSD(T)), on ωB97X-D3(BJ) structures, with a shared spin–orbit shift and, unless the value is vertical, zero-point energy. A member may never have been made. Each ion has the lowest form that any start reached. Other isomers weren't searched for, and may lie lower. Thresholds of attachment aren't checked against measurements."], "members": [{"member": "e⁻ + MnCp(CO)(PF3) → MnCp(PF3)⁻ + CO", "note": "The methods disagree on the spin of MnCp(CO)(PF3): the singlet is lower in B2GP-PLYP-D3(BJ), by up to 0.20 eV. The relaxed MnCp(CO)(PF3) is taken as the triplet in every method. In the reference determinant of B2GP-PLYP-D3(BJ), MnCp(CO)(PF3) is a mixture of spins (⟨S²⟩ is 2.24, against 2.00 for a pure triplet), which makes B2GP-PLYP-D3(BJ) less sure. Its own record has more doubts.", "ωB97M-V": 0.18, "PBE0-D3(BJ)": 0.26, "r²SCAN-D4": 0.58, "B2GP-PLYP-D3(BJ)": 0.96}, {"member": "e⁻ + RhCp(CO)(PF3) → RhCp(PF3)⁻ + CO", "note": "ωB97M-V lies 0.32 eV outside the other functionals' range for this value, so the main value is unsure. In smaller compounds of transition metals where it did so, CCSD(T) usually lay towards the others.", "ωB97M-V": 0.46, "PBE0-D3(BJ)": 0.78, "r²SCAN-D4": 0.86, "B2GP-PLYP-D3(BJ)": 0.81}, {"member": "e⁻ + IrCp(CO)(PF3) → IrCp(PF3)⁻ + CO", "ωB97M-V": 1.15, "PBE0-D3(BJ)": 1.48, "r²SCAN-D4": 1.48, "B2GP-PLYP-D3(BJ)": 1.4}], "agreement": {"margin": 0.05, "all methods": {"on_each_member's_sign": {"agree": 3, "disagree": 0}, "on_each_pair's_order": {"agree": 2, "disagree": 1}}, "PBE0-D3(BJ) against ωB97M-V": {"on_each_member's_sign": {"agree": 3, "disagree": 0}, "on_each_pair's_order": {"agree": 3, "disagree": 0}, "mean_difference": 0.243, "mean_absolute_difference_as_percent_of_the_mean_size": 40.8, "mean_absolute_difference_in_changes_between_members_as_percent_of_their_mean_size": 25.8}, "r²SCAN-D4 against ωB97M-V": {"on_each_member's_sign": {"agree": 3, "disagree": 0}, "on_each_pair's_order": {"agree": 3, "disagree": 0}, "mean_difference": 0.377, "mean_absolute_difference_as_percent_of_the_mean_size": 63.1, "mean_absolute_difference_in_changes_between_members_as_percent_of_their_mean_size": 7.2}, "B2GP-PLYP-D3(BJ) against ωB97M-V": {"on_each_member's_sign": {"agree": 3, "disagree": 0}, "on_each_pair's_order": {"agree": 2, "disagree": 1}, "mean_difference": 0.46, "mean_absolute_difference_as_percent_of_the_mean_size": 77.1, "mean_absolute_difference_in_changes_between_members_as_percent_of_their_mean_size": 54.6}}}]}